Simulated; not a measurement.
{"film": "amorphous In–Sb oxide (In:Sb = 5:1)", "defect": "one added H", "series": "Added H atoms in amorphous In–Sb oxide (In:Sb = 5:1), from site to site", "method": "Plane-wave PAW DFT in our DFT code, at the one k-point (¼, ¼, ¼) and at the film's own fixed lattice. r²SCAN found the structures, with the middle of a smooth cutoff at 330 eV in the searches and then at 540 eV. HSE06, DD-PBE0 and HISS are single points at those structures, at 510 eV. DD-PBE0 has 1/ε∞ = 0.25 of exact exchange, by the film's calculated ε∞, and HISS is a double range-separated hybrid. An even number of electrons was relaxed without spin, and then tested for a lower magnetic state in r²SCAN, but in the hybrids only at saddles with a narrow gap. \"HSE06, relaxed\" is no single point, but has each structure converged again in HSE06. At each charge DFT relaxed starting structures about the site, and for a full shell that stayed there a learned potential proposed more. The lowest form at the site was taken, which needn't be the lowest in the cell. Where hops were searched, it then settled, step by step, into any lower minimum that it reaches with its electrons kept, either over less than 0.2 eV or, if that minimum is no hop away, by a way no higher than its lowest hop. Values are for the settled form unless they say otherwise. H was searched throughout one sphere, of radius 3.5 Å about an O, so its forms lie at different places. At +1 it's a hydroxyl. At −1 it was searched as H⁻ on metal, and separately as a hydroxyl beside two electrons that metals trap within 4.2 Å of the H, and a level takes the lower of those in each method unless it says otherwise. That second search mostly began by drawing two metals together as the O between them made way, or by making room for a lone pair on any Sn, Sb or Ge. It had no learned potential, hops or settling, so how fast its form arises is unknown, and charge 0 wasn't started from it. A formation energy has the Fermi level at the conduction edge, counts O from ½O₂ and H from ½H₂ at rest, and has Kumagai and Oba's correction for a charge's images. A level (q/q′) is the Fermi level at which those charges tie. Levels are counted from the same method's conduction edge in the perfect cell, with its atoms at rest, so a negative one is in the gap and a positive one in the band. That edge is at Γ, from a 2×2×2 mesh. Electrons that spread over more than a quarter of the atoms are the band's, and give no value. Atoms' shares and charges, lengths and harmonic wavenumbers are r²SCAN's. A free energy adds the ideal gas and three modes for each atom that comes or goes, and no other change in the film's vibrations or edges. To see whether the glass itself had relaxed, each full shell's form was undone, with any missing O put back in the best of up to 25 holes. A form one hop away wasn't, and may include such a gain. It's the end of one of the lowest few hops, and others may end lower. A metal counts as bonded to O and to H within 2.65 and 2.45 Å for In and 2.55 and 2.25 Å for Sb. A bond to O is broken or made if it passes that by 0.15 Å on both sides. Coordinates are in Å from the O, the vacant site, the H or the middle of two H.", "film's_making": "The film is modelled by 6 cubic and periodic cells of 160 atoms, with no surface and no hydrogen of their own. They're fully oxidised (In at +3, Sb at +5), so no cation dopes them, and they have no carriers. A learned potential cooled each from a melt, at 30 K/ps from 1,900 to 700 K, at no pressure. Its cations began mixed at random, and cells so small can't show whether they would separate. 4 more of this film's cells were dropped for an O–O bond. r²SCAN relaxed the cells to zero pressure, though a cube keeps a shear stress, mostly of 1 to 2 GPa, and aged them: it put a vacancy (neutral, and +2) or a proton at each O, or a hydride beside each metal atom, relaxed, undid that and relaxed again, and kept forms that were over 0.04 eV lower with no O–O or metal–metal bond. A wider search can still find lower ones. A sputtered or ALD film isn't made so, and its structure may differ.", "known_errors": "A random sample of defects was repeated, across some tens of amorphous oxides of In or Sn with various other cations. At the same structures, 34 r²SCAN levels differed in VASP by 0.03 eV, and 70 formation energies by 0.05 (root mean squares; 2 and 4% of the gap). From each method's conduction edge, 136 levels lay on average 0.53 eV higher in r²SCAN than in the RPA with G₀W₀'s edge, and 0.38 higher in HSE06 (20 and 14% of G₀W₀'s gap). DD-PBE0's and HISS's differed from the RPA's by 2 and 4% of it (root mean squares), though their gaps are 19 and 23% wider. None of those was a one-electron level, or that of a hydroxyl's own search. At 16 sites in ten oxides with other cations than In, Ga and Zn, about 50% more starts were added to r²SCAN's search for a hydroxyl at −1. Fourteen kept their energy within 0.05 eV. One came out 0.09 eV higher, and one 0.74 lower, which lowers its level by about a third of r²SCAN's gap. The following tests are of the same methods in amorphous In–Ga–Zn oxides. At 34 sites r²SCAN's search was repeated with twice the effort and another seed. Of their 60 forms, 49 kept their energy within 0.05 eV. Seven came out lower, by up to 0.4 eV (about 30% of r²SCAN's gap), and four higher, by up to 0.75. Forms in five compositions were relaxed again in cells eight times as large, in r²SCAN at the lower cutoff and with no new search. Some bare vacancies then gave their electrons to the band, and fell by 0.4 to 1.5 eV (30% of r²SCAN's gap or more), so the small cell can hold forms that a film wouldn't. They were all three neutral ones whose filled level lay within 0.3 eV of the conduction edge, three of 13 from there to 0.7, and seven of nine at +1 within 0.6, but none of 13 deeper forms. With electrons kept at the defect, 39 levels moved by 0.05 eV (root mean square; 4% of that gap), and 81 formation energies by 0.06, but 20 others, in which more than five atoms move over 0.5 Å, by 0.18 (15%). Those tests were made before the hydroxyl was searched at −1. With about twice the starts its energy stayed within 0.05 eV at 17 of 24 sites, fell at six, by up to 0.3 eV (about 25% of r²SCAN's gap), and rose at one, by 0.4. A site then also starts from the whole cell's other minima, which lowered about one in eight, by a median of 0.3 eV and up to 1.2. Others may be missed by as much. In cells eight times as large, 20 forms with two electrons trapped beside one H were relaxed again too. Five of the nine whose filled level lay over r²SCAN's conduction edge or within 0.3 eV of it gave them to the band, but none of 11 deeper ones. With their electrons kept, their levels moved by 0.05 eV (root mean square; 3% of r²SCAN's gap). With the hydroxyl, 13 r²SCAN levels differed in VASP by 0.02 eV (2% of the gap), and 11 lay on average 0.57 eV over the RPA's, HSE06's 0.36 over, DD-PBE0's 0.04 under and HISS's 0.06 over (19, 12, 1 and 2% of G₀W₀'s gap). The correction for images puts its whole charge at the H, which by a model of two point charges lowers its level by about 0.02 eV.", "lab_check": "Nothing that this method gives for defects in this film has been checked against measurements. Against six measured amorphous oxides with Sn or Mg, HSE06's gaps were on average 31% too narrow, and HISS's and DD-PBE0's 12 and 15% off (root mean squares). What follows is of the same method in oxides of In, Ga and Zn alone. We found no measured thermodynamic level or formation energy of this defect in an amorphous film, so those and their trends with composition are unchecked. r²SCAN and HSE06 make H a shallow donor in crystalline ZnO, In₂O₃ and β-Ga₂O₃, as H or muonium is observed to be, while DD-PBE0 and HISS put its (+1/−1) level 0.3 eV under β-Ga₂O₃'s conduction edge. In dense amorphous InGaZnO₄ each method makes the lowest H⁺ stabler than the lowest H⁻ up to the conduction edge, in all eight cells, and in HSE06 no neutral atom was stable at any of 58 sites, as measured carriers and muons imply. A hydroxyl beside two trapped electrons, which was searched after that check, is stabler than the cell's lowest H⁺ at the edge in one of them in DD-PBE0 and HISS, and in none in r²SCAN or HSE06. With no bar set, H⁻'s filled level there (at the 50 or so sites where it stood out from the valence band) was on average 27% shallower in HSE06 than a measured state that grows with H but may be OH's, and 3 to 6% deeper in HISS and DD-PBE0. Five of hydrogen's harmonic wavenumbers in crystalline ZnO and In₂O₃ were 5.3% from measured ones in r²SCAN (root mean square, with the stretches' anharmonicity taken out), which just misses our bar of 5%. HSE06's gap of amorphous InGaZnO₄ is 21% under measured ones, and DD-PBE0's and HISS's are 8 to 9% over.", "cell": {"atoms": "In50 Sb10 O100", "side_Å": 12.75, "film's_density_g/cm³": 6.74}, "site": "cell 5, site 125, an O that was chosen at random, apart from its cell's others", "cell's_gap_eV": {"r²SCAN": 0.83, "HSE06": 1.83, "DD-PBE0": 2.52, "HISS": 2.81, "HSE06, relaxed": 1.96}, "calculated_static_permittivity_in_the_correction": 16.4, "charges": [{"charge": "+1", "starting_structures": "54, of which 14 went to another place or bonding", "hydrogen_is": "a hydroxyl", "hydrogen": [{"nearest_O_Å": 0.978, "next_O_Å": 1.88, "between_those_O_Å": 2.62, "nearest_O's_metals": "In at 2.13 Å (6 O), In at 2.21 Å (6 O), In at 2.29 Å (6 O)", "Bader_charge_e": 0.61}], "from_the_chosen_site_Å": 3.21, "film's_change": {"furthest_move": "O by 0.42 Å", "bonds_made": "1 In–O"}, "atoms_within_3.5_Å_xyz": "H 0.00 0.00 0.00; O -0.29 0.27 0.89; O -0.62 -1.38 -1.11; In -1.61 -1.60 0.79; O -1.62 1.26 -1.47; In 1.44 0.09 2.13; O 1.50 -1.86 1.04; In -0.54 2.47 0.82; O 2.59 0.68 -0.06; Sb -1.35 -0.35 -2.65; O 0.63 2.79 -0.88; O 0.21 0.85 -3.09; In 2.92 -1.35 -0.45; O -3.04 -0.10 1.17; In 2.12 1.65 -1.91; O 0.82 2.29 2.37", "H's_wavenumbers_cm⁻¹": [3502, 940, 900], "formation_energy_eV": {"r²SCAN": -1.15, "HSE06": -1.01, "DD-PBE0": -0.71, "HISS": -0.6, "HSE06, relaxed": -0.95}, "of_which_the_images'_correction_in_r²SCAN_eV": 0.1, "to_add_for_a_free_energy_eV": {"for its H, against 0.05 bar of H₂": {"100 °C": 0.45}}}, {"charge": "0", "searched_without": "any start from the hydroxyl beside trapped electrons, which with one electron may be a form too, and the lowest", "starting_structures": "2, of which 1 trapped their charge elsewhere in the film and 1 gave electrons to the conduction band", "no_form": "r²SCAN found none here, and the hybrids weren't tried."}, {"charge": "−1", "searched_as": "H⁻ on metal", "starting_structures": "45, of which 3 went to another place or bonding and 20 gave electrons to the conduction band", "hydrogen_is": "H on metal", "hydrogen": [{"nearest_O_Å": 2.355, "its_metals": "In at 1.87 Å (5 O), In at 1.88 Å (5 O), In at 2.31 Å (6 O)", "Bader_charge_e": -0.44}], "from_the_chosen_site_Å": 1.54, "film's_change": {"furthest_move": "O by 0.98 Å", "move_over_0.5_Å": "1 O", "bonds_broken": "2 In–O", "bonds_made": "1 In–O"}, "atoms_within_3.5_Å_xyz": "H 0.00 0.00 0.00; In -0.31 1.16 1.44; In 1.62 -0.13 -0.93; In -1.68 -0.01 -1.58; O -1.64 -1.68 -0.20; O -1.98 1.32 0.10; O 1.82 1.52 0.41; O 1.11 -1.73 1.36; O 0.17 1.01 -2.37; O -1.05 -0.60 2.55; O 1.19 -2.19 -1.34; Sb -0.77 -2.29 1.50; In 2.56 -0.21 2.24; O 3.30 -0.84 0.40; O 1.06 0.98 3.16", "H's_wavenumbers_cm⁻¹": [1505, 1149, 803], "highest_filled_Kohn–Sham_level_with_over_8%_on_H,_where_near_or_over_the_valence_edge_eV": {"r²SCAN": -0.86, "HSE06": -1.69, "DD-PBE0": -2.37, "HISS": -2.52, "HSE06, relaxed": -1.74}, "formation_energy_eV": {"r²SCAN": 1.91, "HSE06": 1.85, "DD-PBE0": 1.54, "HISS": 1.54, "HSE06, relaxed": 1.77}, "of_which_the_images'_correction_in_r²SCAN_eV": 0.08, "to_add_for_a_free_energy_eV": {"for its H, against 0.05 bar of H₂": {"100 °C": 0.33, "250 °C": 0.46}}}, {"charge": "−1", "searched_as": "a hydroxyl beside two trapped electrons", "starting_structures": "108, of which 12 went to another place or bonding, 61 gave electrons to the conduction band and 4 trapped their charge elsewhere in the film", "hydrogen_is": "a hydroxyl", "hydrogen": [{"nearest_O_Å": 0.971, "next_O_Å": 2.15, "between_those_O_Å": 2.72, "nearest_O's_metals": "In at 2.16 Å (6 O), In at 2.19 Å (4 O), In at 2.63 Å (6 O)", "Bader_charge_e": 0.56}], "trapped_electrons": {"of_the_highest_filled_level": "Sb with 5 O has 23% (and gains 0.95 e)"}, "from_the_chosen_site_Å": 3.41, "film's_change": {"furthest_move": "O by 1.12 Å", "move_over_0.5_Å": "5 O", "bonds_broken": "3 In–O", "bonds_made": "2 In–O"}, "atoms_within_3.5_Å_xyz": "H 0.00 0.00 0.00; O -0.12 -0.94 0.19; O 1.23 0.47 -1.69; O -0.13 1.15 2.13; In 1.44 -1.54 -1.22; In -1.29 -0.63 1.98; O -2.45 0.49 0.27; Sb -0.95 2.60 -0.19; In -2.34 -0.87 -1.22; O -0.77 -1.01 -2.68; In 1.84 1.61 1.77; O 1.28 2.83 0.16; O 3.19 1.06 0.21; Sb 0.10 0.62 -3.32; O 2.96 -1.68 0.10; O -2.39 -2.31 1.02", "H's_wavenumbers_cm⁻¹": [3626, 962, 705], "trapped_electrons'_Kohn–Sham_level_eV": {"r²SCAN": 0.08, "HSE06": -0.46, "DD-PBE0": -1.11, "HISS": -1.02, "HSE06, relaxed": -0.69}, "formation_energy_eV": {"r²SCAN": 0.63, "HSE06": 0.44, "DD-PBE0": 0.14, "HISS": 0.15, "HSE06, relaxed": 0.28}, "of_which_the_images'_correction_in_r²SCAN_eV": 0.07, "to_add_for_a_free_energy_eV": {"for its H, against 0.05 bar of H₂": {"100 °C": 0.44}}, "relaxed_at_+1,_in_r²SCAN_at_the_lower_cutoff": {"over_the_form_given_at_+1_eV": 0.3, "film's_furthest_atom_from_its_first_place_Å": 1.47}}], "level_(+1/−1)_from_the_conduction_edge_eV": {"r²SCAN": 0.89, "HSE06": 0.72, "DD-PBE0": 0.42, "HISS": 0.38, "HSE06, relaxed": 0.62}, "that_level_with_each_form_at_−1_eV": {"searched as H⁻ on metal": {"r²SCAN": 1.53, "HSE06": 1.43, "DD-PBE0": 1.12, "HISS": 1.07, "HSE06, relaxed": 1.36}, "searched as a hydroxyl beside two trapped electrons": {"r²SCAN": 0.89, "HSE06": 0.72, "DD-PBE0": 0.42, "HISS": 0.38, "HSE06, relaxed": 0.62}}, "stable_charge_at_the_conduction_edge,_before_any_hop": {"r²SCAN": "+1", "HSE06": "+1", "DD-PBE0": "+1", "HISS": "+1", "HSE06, relaxed": "+1"}, "those_methods_agree_on_it": true, "notes": ["In the second form at −1, in r²SCAN, the highest filled level lies over the conduction edge or within 0.3 eV of it, so in a larger cell the band may take its electrons.", "In the second form at −1, the film doesn't go back once the defect is undone, but in r²SCAN stays 0.23 eV over where it began."], "note_on_the_runs": "A run of rough relaxations has up to four, with the time of all and the steps of the longest.", "run_times": ["rough r²SCAN relaxations of a search, in our DFT code, 61 runs (160 to 161 atoms): 71 to 2,818 s each on 4 vCPUs (AMD EPYC, Intel Xeon).", "relaxations with a learned potential, and not DFT, 2 runs (161 atoms): 5 to 8 s each on one shared H100.", "r²SCAN relaxation and single point, in our DFT code, 5 runs (160 to 161 atoms): 171 to 407 s each on 8 vCPUs (AMD EPYC, Intel Xeon).", "single points in HSE06, DD-PBE0, HISS, with the search for lower states, in our DFT code, 4 runs (160 to 161 atoms): 640 to 1,383 s each on 16 vCPUs (AMD EPYC, Intel Xeon).", "HSE06 relaxation and single point, in our DFT code, 4 runs (160 to 161 atoms): 395 to 766 s each on 16 vCPUs (AMD EPYC, Intel Xeon).", "r²SCAN force constants by finite differences, in our DFT code, 3 runs (161 atoms): 250 to 667 s each on 8 vCPUs (AMD EPYC, Intel Xeon).", "the molecule H₂ in each method, in our DFT code (2 atoms): 65 s on one H200.", "single points in r²SCAN, HSE06, DD-PBE0, HISS, with the search for lower states, in our DFT code (160 atoms): 2,870 s on 32 vCPUs (AMD EPYC).", "single points in HSE06, with the search for lower states, in our DFT code (160 atoms): 44 s on one H100."]}